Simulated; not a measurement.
{"title": "The residual resistivity of TaC (rock salt) with Cl on sites of C, 12.0 for each 100 of all its sites, which is 24% of its C sites", "composition, at.%": {"Ta": 50.0, "C": 38.0, "Cl": 12.0}, "the perfect crystal": "TaC (rock salt), Fm-3m (225)", "series": ["The residual resistivity of TaC (rock salt) with Cl on sites of C", "The residual resistivity of TaC (rock salt) with defects, about 12 for each 100 of all the crystal's sites", "The residual resistivity of carbides with Cl on sites of C, about 12 for each 100 of all the crystal's sites"], "method": "The Kubo–Greenwood formula, summed by our own script on the levels and velocities of plane-wave PAW DFT in VASP 6.6.1, in r²SCAN, PBEsol and LDA, all on structures that PBEsol relaxed at 520 eV on 2×2×2 k-points. Each method has one self-consistent run on each cell, on 8 other inequivalent k-points, at 400 eV, with a Gaussian smearing of 0.1 eV and the PBE PAW datasets C, Cl and Ta. The runs have no spin, and no moments were tried. A periodic cell conducts perfectly by itself, so each one's conductivity, as a mean over directions, was summed with an added scattering rate η of 0.1 to 0.5 eV (a Lorentzian's half width), and fitted to 1/(ρ + aη) + cη. The result is the cells' mean ρ, and the extrapolation is our own. The atoms are at rest, so it leaves out phonons, as well as grain boundaries, surfaces, spin–orbit coupling and localisation beyond the cell.", "structures found by": "Three supercells of different shapes each had 104 Ta and 104 C sites. In each, 25 random C atoms were replaced by Cl. Each cell was shaken and relaxed on the learned potential PET-MAD, and PBEsol then relaxed its atoms and its cell. The disorder is frozen in, and wasn't annealed. We didn't calculate whether the crystal would hold so much, or would hold it in this form, so a real film may instead have other defects, clusters or a second phase.", "our tests": "We compared about 680 of our results with about 3 defects for each 100 sites, in PBEsol, with the dilute limit by another method and program, which they needn't match exactly. In hosts with ample carriers, about 530 defects with no spin gave a median of 0.99 times that limit, with four fifths between 0.78 and 1.22 times, and all between 0.3 and 2.5. Another 70 weak scatterers, whose limit is under 5 µΩ·cm, gave 0.8 to 2.3 times, and 34 that were run with spin 0.2 to 1.9. In semimetals and other hosts with few carriers, 46 gave 0.1 to 3.3 times. That leaves out the cases that we call unresolved and ten whose guests lay in another place, and no larger amount was compared. The functionals share these errors, so their spread is no bound on them.", "lab check": "This method narrowly passed its lab check on crystals. r²SCAN (or PBEsol, for three with moments) was off by a factor of 1.32 on average, where our limit for passing is 1.35, against the measured residual resistivities of 21 crystals with 2 to 26% of vacancies or solutes. It gave 0.6 to 1.3 times the measured value, but 3.5 times for one nitride whose perfect crystal is unstable. It put in the right order all ten pairs that differ only in amount, and whose measured values differ by over 20%. None had interstitials or exchanged atoms, and none was of NiAl, TiN, Ru, Mo, Rh or Ir.", "doubts": ["Some of these results are doubtful; see the notes after them."], "results": {"r²SCAN": {"the residual resistivity, in µΩ·cm": 149, "the same from each cell alone, µΩ·cm": [148, 162, 138], "the same from η of 0.2 to 0.6 eV, µΩ·cm": 150, "the same for the perfect crystal, which should give zero, µΩ·cm": 0.1, "states at the Fermi level, per eV and atom": 0.35, "the perfect crystal's states there": 0.31}, "PBEsol": {"the residual resistivity, in µΩ·cm": 142, "the same from each cell alone, µΩ·cm": [139, 154, 134], "the same from η of 0.2 to 0.6 eV, µΩ·cm": 143, "the same for the perfect crystal, which should give zero, µΩ·cm": 0.1, "states at the Fermi level, per eV and atom": 0.37, "the perfect crystal's states there": 0.32}, "LDA": {"the residual resistivity, in µΩ·cm": 142, "the same from each cell alone, µΩ·cm": [139, 154, 134], "the same from η of 0.2 to 0.6 eV, µΩ·cm": 143, "the same for the perfect crystal, which should give zero, µΩ·cm": 0.1, "states at the Fermi level, per eV and atom": 0.37, "the perfect crystal's states there": 0.32}}, "the methods' range, as % of their mean": 5, "the resistivity over the number of defects for each 100 of all the sites, µΩ·cm": {"r²SCAN": 12, "PBEsol": 12, "LDA": 12}, "each element's rough share of the states at the Fermi level within the atoms' spheres, in r²SCAN, %": {"Ta": 90, "C": 8, "Cl": 3}, "the relaxed cells, in PBEsol": {"density, g/cm³": 13.1, "the perfect crystal's density, g/cm³": 14.6, "swelling over the perfect crystal with as many sites, % by volume (unsure by 0.5 points or more)": 14.8, "the largest principal strain of any cell against the perfect crystal, at equal volumes, % (unsure by up to 2 points)": 9.8, "rms move of the atoms from their sites, Å": 0.43, "shortest and typical distance from an atom of the first element to the nearest of the second, Å": {"Cl–Cl": [2.67, 2.9], "Cl–C": [2.75, 3.01], "Cl–Ta": [2.31, 2.46], "C–C": [2.93, 3.11], "C–Ta": [1.95, 2.1], "Ta–Ta": [2.6, 2.88]}}, "the first cell": {"vectors, Å": [[6.986, -9.365, 6.958], [-11.564, -7.076, -0.149], [4.463, -7.052, -11.441]], "atoms, Å": [["C", -2.44, -18.62, -4.9], ["C", -2.36, -9.46, -9.34], ["C", 6.93, -16.66, -2.28], ["C", 2.31, -11.87, -6.82], ["C", 4.44, -9.48, -6.79], ["C", -4.81, -14.13, -6.84], ["C", 2.21, -14.27, -4.49], ["C", 4.48, -11.89, -4.63], ["C", -4.88, -16.39, -4.7], ["C", 2.48, -16.51, -2.22], ["C", 4.59, -14.22, -2.2], ["C", -4.64, -9.5, -6.94], ["C", -2.39, -7.34, -6.91], ["C", 6.85, -14.54, 0.07], ["C", -2.48, -11.72, -7.07], ["C", -0.12, -9.67, -7.04], ["C", 2.18, -7.43, -6.66], ["C", -7.19, -11.81, -7.06], ["C", -2.42, -14.18, -4.54], ["C", -0.12, -11.78, -4.65], ["C", -4.84, -11.74, -4.68], ["C", 2.14, -11.81, -2.39], ["C", 4.66, -9.58, -2.17], ["C", -4.8, -13.95, -2.4], ["C", -0.01, -16.42, 0.05], ["C", 2.3, -14.17, 0.02], ["C", -4.51, -15.89, -0.08], ["C", -4.71, -7.28, -4.69], ["C", -2.24, -16.08, 2.27], ["C", -0.25, -7.48, -4.56], ["C", 2.17, -4.96, -4.57], ["C", -7.22, -9.29, -4.7], ["C", -2.36, -11.56, -2.35], ["C", 2.25, -7.24, -2.24], ["C", -2.3, -13.83, -0.06], ["C", -0.09, -11.66, -0.01], ["C", 2.48, -9.51, 0.24], ["C", 4.64, -6.86, 0.12], ["C", -4.73, -11.62, -0.14], ["C", 0.05, -14.0, 2.28], ["C", 4.79, -8.95, 2.39], ["C", -4.56, -13.81, 2.19], ["C", -7.06, -6.92, -2.53], ["C", 2.29, -14.12, 4.39], ["C", 4.84, -11.28, 4.83], ["C", -4.53, -15.99, 4.5], ["C", -4.89, -9.44, -2.49], ["C", -2.47, -7.25, -2.19], ["C", -9.4, -9.14, -2.45], ["C", -2.25, -9.34, 0.19], ["C", 0.17, -7.21, 0.06], ["C", 2.31, -4.83, -0.09], ["C", -7.2, -9.33, -0.32], ["C", -2.33, -11.6, 2.28], ["C", 0.26, -9.42, 2.42], ["C", 2.43, -6.94, 2.34], ["C", -6.95, -11.65, 2.18], ["C", -2.27, -13.9, 4.54], ["C", 0.14, -11.71, 4.59], ["C", 2.5, -9.16, 4.65], ["C", 4.69, -6.77, 4.51], ["C", -0.12, -18.56, -7.09], ["C", -7.01, -4.7, -0.18], ["C", -0.18, -20.97, -4.64], ["C", -2.31, -4.95, 0.03], ["C", 0.05, -2.61, -0.02], ["C", -1.91, -7.1, 2.41], ["C", 0.12, -4.79, 2.32], ["C", -4.96, -16.47, -9.37], ["C", 2.5, -16.44, -6.79], ["C", 4.65, -14.1, -6.81], ["C", 6.78, -11.68, -6.93], ["C", 2.05, -18.63, -4.6], ["C", 4.63, -16.46, -4.57], ["C", 6.88, -13.95, -4.49], ["C", 2.18, -9.65, -9.27], ["C", 4.37, -7.2, -9.3], ["C", -4.9, -11.85, -9.31], ["C", -0.21, -14.12, -6.81], ["Cl", 9.08, -14.15, -2.35], ["Cl", -0.53, -18.94, -2.5], ["Cl", -0.1, -16.43, -4.45], ["Cl", 6.63, -12.2, -1.71], ["Cl", -2.01, -16.31, -2.28], ["Cl", -2.32, -19.2, -0.35], ["Cl", 2.2, -9.56, -4.39], ["Cl", 4.44, -7.11, -4.52], ["Cl", -0.04, -14.38, -2.35], ["Cl", 4.5, -11.83, 0.16], ["Cl", 4.59, -13.53, 2.45], ["Cl", 7.09, -12.25, 1.94], ["Cl", -2.5, -9.5, -4.37], ["Cl", 0.03, -9.52, -2.37], ["Cl", -7.14, -11.91, -2.53], ["Cl", 2.26, -11.98, 2.22], ["Cl", -0.31, -4.1, -2.52], ["Cl", 6.78, -18.89, -4.65], ["Cl", 8.99, -16.75, -4.31], ["Cl", -4.47, -7.22, 0.35], ["Cl", -9.26, -7.01, -0.03], ["Cl", -4.99, -9.25, 2.14], ["Cl", -2.19, -16.27, -7.05], ["Cl", -2.5, -14.12, -9.26], ["Cl", -0.4, -11.89, -9.38], ["Ta", 6.82, -14.01, -6.83], ["Ta", 2.1, -20.75, -4.67], ["Ta", 4.24, -18.87, -4.64], ["Ta", 6.65, -16.08, -4.63], ["Ta", 9.11, -13.69, -4.84], ["Ta", 0.56, -14.18, -8.72], ["Ta", 2.5, -11.91, -9.14], ["Ta", 4.49, -9.43, -9.18], ["Ta", -2.57, -18.84, -7.1], ["Ta", 0.46, -16.3, -6.98], ["Ta", 2.51, -14.19, -6.71], ["Ta", 4.49, -11.79, -6.83], ["Ta", -0.14, -18.87, -5.05], ["Ta", 2.56, -16.43, -4.51], ["Ta", 4.63, -14.07, -4.52], ["Ta", 6.8, -11.71, -4.82], ["Ta", -6.91, -12.12, -9.17], ["Ta", 2.38, -18.8, -2.31], ["Ta", 4.6, -16.63, -2.28], ["Ta", 6.64, -14.62, -2.07], ["Ta", -5.07, -14.23, -8.94], ["Ta", -2.87, -11.56, -9.36], ["Ta", -0.05, -9.34, -9.04], ["Ta", 2.23, -7.46, -8.83], ["Ta", -5.05, -16.47, -6.98], ["Ta", -2.56, -13.75, -6.7], ["Ta", 0.18, -11.91, -6.79], ["Ta", 2.26, -9.61, -7.09], ["Ta", 4.45, -7.16, -7.06], ["Ta", -2.87, -16.46, -4.67], ["Ta", -0.3, -13.88, -4.79], ["Ta", 2.18, -12.19, -4.56], ["Ta", 4.72, -9.79, -4.48], ["Ta", -2.95, -18.45, -2.81], ["Ta", 0.46, -16.81, -1.95], ["Ta", 2.53, -14.2, -2.23], ["Ta", 4.27, -11.82, -2.53], ["Ta", 0.22, -18.73, 0.08], ["Ta", 2.37, -16.57, 0.1], ["Ta", 4.59, -14.59, 0.01], ["Ta", 7.3, -10.75, 0.11], ["Ta", -4.86, -11.74, -6.94], ["Ta", -2.5, -9.55, -7.2], ["Ta", -0.16, -7.41, -6.9], ["Ta", 2.11, -5.3, -6.67], ["Ta", -4.53, -13.95, -4.67], ["Ta", -2.43, -11.94, -4.75], ["Ta", -0.16, -9.66, -5.02], ["Ta", 1.84, -7.13, -4.49], ["Ta", -4.87, -16.14, -2.39], ["Ta", -2.62, -13.73, -2.34], ["Ta", -0.15, -11.98, -2.37], ["Ta", 2.61, -9.41, -1.82], ["Ta", 4.52, -7.33, -1.94], ["Ta", -2.24, -15.92, 0.23], ["Ta", 0.03, -13.91, 0.2], ["Ta", 1.98, -11.89, -0.3], ["Ta", 4.73, -9.0, 0.2], ["Ta", -2.33, -18.28, 2.39], ["Ta", -0.01, -16.41, 2.21], ["Ta", 2.25, -14.49, 2.25], ["Ta", 5.09, -10.99, 2.7], ["Ta", -7.23, -11.43, -5.02], ["Ta", -5.07, -9.47, -4.66], ["Ta", -2.38, -7.06, -4.6], ["Ta", -0.06, -5.28, -4.77], ["Ta", -4.47, -11.69, -2.44], ["Ta", -2.7, -9.33, -1.85], ["Ta", -0.08, -7.04, -2.25], ["Ta", 1.89, -5.1, -2.38], ["Ta", -4.63, -13.8, -0.14], ["Ta", -2.25, -11.61, 0.02], ["Ta", 0.24, -9.46, 0.34], ["Ta", 2.32, -6.99, 0.03], ["Ta", -4.53, -15.93, 2.24], ["Ta", -2.28, -13.83, 2.28], ["Ta", -0.2, -11.68, 2.34], ["Ta", 2.53, -9.07, 2.39], ["Ta", 4.66, -6.8, 2.32], ["Ta", -2.34, -16.11, 4.3], ["Ta", 0.02, -13.99, 4.51], ["Ta", 2.79, -11.25, 4.42], ["Ta", 4.78, -8.94, 4.54], ["Ta", -7.18, -9.04, -2.45], ["Ta", -4.76, -7.17, -2.59], ["Ta", -2.6, -5.18, -2.17], ["Ta", 6.98, -10.99, 4.89], ["Ta", -6.99, -11.72, 0.09], ["Ta", -5.05, -9.59, -0.41], ["Ta", -1.9, -7.14, 0.11], ["Ta", 0.08, -4.95, 0.14], ["Ta", -4.49, -11.76, 2.22], ["Ta", -1.93, -9.35, 2.34], ["Ta", 0.19, -7.1, 2.37], ["Ta", 2.29, -4.7, 2.34], ["Ta", -4.52, -13.86, 4.47], ["Ta", -2.18, -11.64, 4.55], ["Ta", 0.18, -9.46, 4.58], ["Ta", -9.39, -9.84, -0.33], ["Ta", -6.75, -6.91, -0.47], ["Ta", -4.76, -4.99, -0.5], ["Ta", -1.98, -2.86, -0.02], ["Ta", -0.34, -23.05, -4.73], ["Ta", -7.4, -9.59, 1.78]]}, "notes_on_the_results": {"doubts": ["In the relaxation up to 27% of a cell's atoms on sites moved by over 0.6 Å, so the lattice has partly rebuilt itself, and the name says only how it began.", "A cell changed its shape by 10%, which a film's surroundings might not allow.", "A relaxation stopped early, with forces of up to 0.18 eV/Å and pressures of up to 0.2 GPa."]}, "run_times": ["relaxations with the learned potential PET-MAD, and not DFT, 4 runs (208 atoms): 41 to 218 s each on 4 vCPUs (AMD EPYC).", "PBEsol relaxation, in VASP, 9 runs (208 atoms): 468 to 5,873 s each on 32 vCPUs (AMD EPYC, Intel Xeon).", "r²SCAN single point with optical matrix elements, in VASP, 6 runs (208 atoms): 1,004 to 1,977 s each on 32 vCPUs (AMD EPYC, Intel Xeon).", "PBEsol single point with optical matrix elements, in VASP, 6 runs (208 atoms): 798 to 1,990 s each on 32 vCPUs (AMD EPYC).", "LDA single point with optical matrix elements, in VASP, 6 runs (208 atoms): 655 to 1,305 s each on 32 vCPUs (AMD EPYC, Intel Xeon)."]}